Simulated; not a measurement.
{"formula": "YFe2Si2B", "space_group": "P4/mmm", "property": "orbital make-up of the electronic states", "method": {"name": "r²SCAN, with Löwdin's projections of the states", "program": "our DFT code", "known_error": "In our tests on 61 crystals, our DFT code and VASP agreed within 0.05 eV on a centre and 1 point on a share nine times in ten, but another choice of orbitals often changes a share by 10 to 60% of itself, and typically moves a centre by 0.1 eV, or by 0.3 for an early metal's d and 0.7 for a metal's p."}, "notes": ["Our DFT code projects the states on free atoms' orbitals, made orthogonal by Löwdin's method, and our own script averages over energy, so counts and shares are approximate.", "A shell's centre is the mean energy of the middle 80% of its filled states, over all its element's atoms, and its marks are the means around their 10% and 90% points. Its count includes its share of the bonds, so a formally empty shell has one too.", "Energies are from the Fermi level, and states are counted down to −12 eV, or −17 for Y 4d, Si 3p and B 2p. A shell may have gaps between its marks, so its centre is a mean and needn't be a level. Weight in a distant band can pull a mark far out, and the centre too.", "Densities of states are of both spins, and are converged to about 5%, except beside narrow peaks and in dips. Those at the Fermi level are averaged over about 0.1 eV, so beside a steep edge they take in its tail.", "The rest of the states lies in shells that aren't named, such as most elements' outer s, or in no orbital, as between the atoms. Most metals' empty p shells aren't projected on, so their neighbours' counts and shares take in part of that weight.", "The d shell of Y is wide enough to take in part of the neighbours' states, so its weight in the filled states and at the Fermi level can be too high.", "The remaining notes are on the crystal's structure and ground state.", "r²SCAN puts the magnetic metals Cr, Fe and Co too low in energy beside many of their compounds, so one that has been made can seem unstable, most of all where that element is among its competing phases.", "r²SCAN can give a metal moments that are too large, or that the real one lacks, and can choose the wrong order."], "values": {"filled_shells": {"Y 4d": {"electrons_per_atom": 2.3, "centre_eV": -3.38, "lower_mark_eV": -8.7, "upper_mark_eV": -0.6}, "Fe 3d": {"electrons_per_atom": 6.9, "centre_eV": -2.82, "lower_mark_eV": -5.2, "upper_mark_eV": -0.9}, "Si 3p": {"electrons_per_atom": 2.9, "centre_eV": -4.08, "lower_mark_eV": -8.2, "upper_mark_eV": -1.5}, "B 2p": {"electrons_per_atom": 2.5, "centre_eV": -4.21, "lower_mark_eV": -7.0, "upper_mark_eV": -2.0}}, "states_at_the_fermi_level_per_eV_per_atom": 0.36, "mean_states_per_eV_per_atom_in_ranges_from_the_fermi_level": {"−1.5 to 0 eV": 0.54, "−0.3 to 0 eV": 0.32, "0 to 0.3 eV": 0.39, "0 to 1.5 eV": 0.48}, "shares_at_the_fermi_level_percent": {"Fe 3d": 63, "Y 4d": 16, "Si 3p": 10, "B 2p": 6, "the rest": 5}, "states_at_the_fermi_level_per_eV_per_atom_of_its_element": {"Y 4d": 0.34, "Fe 3d": 0.68, "Si 3p": 0.1, "B 2p": 0.13}}, "structure": {"cell": {"a": 3.956, "c": 5.169}, "sites": [["Y", "1a", 0, 0, 0], ["Fe", "2e", 0, 0.5, 0.5], ["Si", "2h", 0.5, 0.5, 0.2326], ["B", "1b", 0, 0, 0.5]], "relaxed_in": "r²SCAN", "starting_structure": "a calculated one from the Alexandria database"}, "ground_state": {"method": "r²SCAN", "program": "our DFT code", "energy_above_hull_meV_per_atom": 80, "magnetic_order": "ferromagnetic"}, "notes_on_the_results": {"notes": ["Within 1.5 eV of the Fermi level the density of states, per eV and atom and averaged over about 0.1 eV, is highest (0.93) at −1.15 eV. It stays above half of that from −1.53 to −0.78 eV, which reaches beyond those 1.5 eV. Within 1.5 eV of the Fermi level it is lowest (0.30) at −0.40 eV."]}, "run_times": {"this_property": ["Our DFT code, r²SCAN single point with density of states (6 atoms, 567 k-points, 3,757-point k-mesh for the density of states, spin-polarised): 20 s on 16 vCPUs (AMD EPYC)."]}}